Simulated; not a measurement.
{"material": "amorphous Zr₅₂Y₄₈ oxide", "nominal_atomic_percent": {"O": 63.77, "Y": 17.39, "Zr": 18.84}, "how_its_cells_were_made": "The learned potential PET-MAD-S 1.6 cooled 6 melts of about 102 atoms (starting temperature 4000 to 4400 K) at 93 to 290 K/ps, with its pressure corrected to DFT's, to 45% of their starting temperature, and then to 300 K in a few ps. VASP, in r²SCAN+rVV10 without spin, then relaxed each glass's atoms and volume at 0 K. Springs kept the hot anions from pairing. So fast a quench leaves more disorder than a real glass has, and the composition may really crystallise or unmix.", "remarks": ["Some of these results are doubtful; see the notes after them."], "cell": "Number 1 of 5. One cell's values scatter about the glass's.", "atoms_in_the_cell": {"O": 65, "Y": 18, "Zr": 19}, "structure": {"method": "A learned potential's quench, last relaxed in r²SCAN+rVV10 by our DFT code.", "cubic_cell_side_angstrom": 11.14, "positions_angstrom": {"O": [[8.48, 11.1, 3.59], [5.71, 9.59, 2.82], [2.59, 4.19, 3.93], [3.66, 10.75, 0.86], [6.16, 1.36, 6.6], [0.5, 0.47, 8.54], [1.3, 0.34, 0.25], [3.1, 1.73, 7.15], [11.11, 2.74, 10.36], [10.07, 2.87, 3.88], [6.36, 10.54, 8.29], [5.47, 4.77, 8.67], [5.51, 5.04, 3.88], [5.77, 4.78, 0.63], [10.33, 9.77, 10.47], [6.44, 10.25, 5.05], [3.99, 7.69, 5.16], [7.3, 7.3, 2.61], [9.8, 1.0, 1.21], [7.47, 3.08, 8.42], [8.3, 4.87, 2.2], [2.49, 5.94, 6.62], [0.53, 11.01, 2.86], [3.65, 6.37, 2.38], [10.99, 5.45, 9.71], [7.24, 7.75, 8.62], [11.1, 4.06, 1.59], [1.06, 6.8, 3.73], [3.34, 8.27, 0.26], [0.42, 7.64, 6.94], [3.06, 3.94, 10.84], [10.84, 9.87, 5.66], [0.41, 3.91, 6.03], [3.24, 1.95, 2.18], [9.83, 5.56, 4.89], [3.05, 9.21, 2.95], [3.38, 10.96, 9.4], [10.08, 2.52, 7.72], [4.96, 2.12, 9.18], [8.81, 9.84, 7.82], [7.73, 5.18, 10.1], [8.18, 2.92, 0.09], [1.4, 8.65, 9.16], [8.27, 9.82, 1.28], [1.52, 6.24, 0.57], [8.77, 1.39, 5.82], [6.56, 5.93, 6.37], [5.31, 2.21, 4.35], [1.66, 3.89, 8.45], [8.94, 7.39, 11.11], [7.65, 3.65, 5.14], [5.62, 2.09, 0.54], [8.2, 8.06, 5.09], [4.06, 4.13, 6.15], [5.91, 7.47, 0.19], [8.61, 0.58, 9.95], [6.19, 10.34, 11.01], [1.02, 1.5, 5.53], [3.34, 0.16, 4.32], [3.39, 6.51, 8.98], [9.17, 5.11, 7.54], [4.09, 9.82, 6.71], [0.85, 8.83, 1.04], [9.86, 8.76, 3.04], [7.38, 2.16, 2.68]], "Y": [[3.63, 1.63, 10.93], [7.6, 5.84, 4.32], [2.8, 7.94, 7.36], [0.46, 4.61, 3.76], [4.03, 6.11, 0.05], [7.98, 0.91, 7.87], [0.32, 5.55, 7.44], [10.5, 7.81, 4.9], [7.04, 8.98, 6.83], [7.49, 0.77, 0.83], [7.98, 9.34, 10.07], [10.94, 9.66, 7.75], [3.17, 2.28, 4.95], [10.48, 0.51, 4.56], [9.37, 3.79, 9.43], [11.06, 7.48, 10.64], [5.34, 3.28, 2.43], [6.05, 3.53, 6.55]], "Zr": [[7.1, 1.2, 4.59], [10.64, 0.8, 10.38], [3.8, 5.69, 4.55], [7.75, 9.17, 3.37], [1.09, 4.35, 11.01], [2.48, 0.11, 2.46], [5.1, 9.19, 0.97], [4.4, 9.62, 4.59], [6.31, 3.44, 10.21], [4.63, 0.41, 7.88], [7.31, 5.88, 8.2], [2.23, 9.83, 10.59], [10.32, 10.04, 1.6], [9.22, 3.11, 1.97], [3.44, 4.74, 8.03], [1.04, 2.13, 7.39], [9.5, 3.48, 5.91], [7.47, 6.27, 0.84], [2.1, 7.57, 2.21]]}}, "density": {"method": "The volume that VASP's r²SCAN+rVV10 gave after the learned potential's quench.", "known_error": "It was 4% from the measured density (root mean square) in 45 oxide glasses and dense films.", "g_per_cm3": 5.25}, "thermal_conductivity": {"method": "Calculated by the harmonic theory of Allen and Feldman, in r²SCAN+rVV10 without spin, by our plane-wave PAW DFT code. That relaxed the cell's atoms again at its volume, to 0.003 eV/Å, and found its force constants by perturbation theory, at 500 eV and Γ. They were interpolated to 4×4×4 wavevectors, with the long-ranged forces of the Born charges. A mode's diffusivity sums its couplings to the others by the heat flux, and we gave that sum's delta function a Gaussian's standard deviation of 1 meV, which is four spacings of the lower half of the modes. The modes have Bose–Einstein statistics, and the structure is frozen at every temperature. Anharmonicity, the long free paths of sound waves, any electrons' heat and a film's interfaces are left out.", "known_error": "It usually reads low, and it failed its check on films. For about 55 bulk oxide glasses at room temperature, it gave a median 0.8 of the measured value, and 0.65 to 1.1 for eight in ten. About a quarter of those were measured as diffusivities, which we multiplied by our own heat capacities. For 19 oxide and nitride films the median was 0.8 too, but that range was 0.5 to 1.6, and it predicted the changes between one laboratory's films no better than assuming none. In–Zn and In–Ga–Zn oxides read 0.45 to 0.75, and no oxide of Hf or Zr could be checked. Other temperatures are nearly unchecked, and the cold values can be much lower still, as Si₃N₄'s was at 100 K.", "at_300_k_w_per_m_k": 0.999, "along_x_y_and_z_at_300_k_w_per_m_k": [0.953, 1.05, 0.994], "by_temperature_w_per_m_k": {"100 K": 0.509, "150 K": 0.711, "200 K": 0.847, "250 K": 0.938, "300 K": 0.999, "400 K": 1.07, "500 K": 1.11, "600 K": 1.14}}, "dielectric_response": {"method": "Perturbation theory in r²SCAN+rVV10 by our DFT code, on a shifted 2×2×2 mesh, with the ions' part from the harmonic modes at Γ. One soft mode can dominate that part in a cell.", "known_error": "These weren't themselves checked against measurements. In 356 oxide cells both constants were a median 2% above those of a method in VASP, whose static constant erred by about 25% against measured oxides. That one was 1.6 to 1.8 times too high for five of nine films with much La or Zr, and only 0.4 to 0.6 of the four highest measured constants, those of Nb₂O₅, SrTa₂O₆, LaLuO₃ and a bismuth borate.", "electronic_dielectric_constant": 4.27, "static_dielectric_constant": 20.6, "mean_born_charges_e": {"O": -2.52, "Y": 3.81, "Zr": 5.01}}, "notes_on_the_results": {"remarks": ["2 of the 6 melts showed Bragg peaks at first, and ended amorphous only when cooled again, faster.", "1 of the 6 melts ended with crystallites or stacked layers, and is left out."]}, "run_times": ["r²SCAN+rVV10 relaxation, perturbation theory with a field and Allen–Feldman sums in our DFT code (102 atoms): 466 s on 16 vCPUs (AMD EPYC)."]}